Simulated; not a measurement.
{"material": "amorphous Zr₂₉Ti₂₈Sr₂₃Si₂₀ oxide", "family": "amorphous high-κ oxides", "design": {"base": "Ti", "second": "Zr", "second_percent": 29, "third": "Sr", "third_percent": 23, "fourth": "Si", "fourth_percent": 20, "nitrogen": 0}, "nominal_atomic_percent": {"O": 63.9, "Si": 7.22, "Sr": 8.3, "Ti": 10.11, "Zr": 10.47}, "method": "One cell of this glass, which learned potentials quenched from the melt and DFT then relaxed. One cell's values scatter about the glass's. Springs kept the hot anions from pairing. So fast a quench leaves more disorder than a real glass has, and the composition may really crystallise or unmix. VASP then calculated the cells in r²SCAN+rVV10 at one k-point, without spin. A cell counts as relaxed if no force is over 0.15 eV/Å. A learned potential proposes how the ions follow a strain or a field, and directions in which it slides are pinned. That can leave one cell's modulus a fifth too high. The moduli are Voigt's averages, an upper bound. Neighbours are counted within 1.32 times the cation's usual distance to its three nearest anions, and their means are over the cations. The mean bond length averages each kind of bond's median. The formation energy is from the elements' crystals and molecules, whose runs had their own cutoff and k-meshes, with no correction. The electrons' responses are plain r²SCAN's. The spectrum is of independent electrons on a finer mesh, with the empty bands raised by HSE06's shift. Tauc's line is fitted where α is 30,000 to 200,000 per cm, and no gap is given where it ends well below the cells' lowest transitions. The index is at 633 nm, from ε∞ in a finite field, with that spectrum's dispersion.", "check_against_measurements": {"summary": "Against measurements on dense films and bulk glasses of oxides and oxynitrides, this method's mean error, and its root-mean-square error in a change, were: density 1% low and 5% (45 cases); Young's modulus 18% low and 21% (29 cases); index 1% high and 3% (34 cases); dielectric constant κ 3% low and 37% (76 cases); Tauc gap 13% low and 23% (31 cases, and 1 with no value). Over amorphous materials of all sorts, they were 1% high and 2% for 50 bond lengths, and 1% high and 13% for 53 coordination numbers. No formation energy or thermal conductivity was compared.", "properties": {"density": {"bar": "met", "least_change_taken_as_resolved": "12%"}, "Young's modulus": {"bar": "missed, with an error in a change of 21% (23% among films), against a bar of 11% and 64% for predicting no change", "least_change_taken_as_resolved": "26%"}, "refractive index": {"bar": "missed, with an error in a change of 4.1% among films, against a bar of 3.5% and 19% for predicting no change", "least_change_taken_as_resolved": "7%"}, "dielectric constant κ": {"bar": "missed, with an error in a change of 37% (45% among films), against a bar of 15% and 90% for predicting no change", "least_change_taken_as_resolved": "57%"}, "Tauc gap": {"bar": "missed, with an error in a change of 23%, against a bar of 9% and 39% for predicting no change", "least_change_taken_as_resolved": "26%"}, "mean bond length": {"bar": "missed, with an error in a change of 2.7% among films, against a bar of 2% and 22% for predicting no change", "least_change_taken_as_resolved": "4%"}, "mean coordination number": {"bar": "missed, with an error in a change of 13% (15% among films), against a bar of 10% and 69% for predicting no change", "least_change_taken_as_resolved": "17%"}}}, "atoms_in_the_cell": {"O": 64, "Si": 8, "Sr": 8, "Ti": 10, "Zr": 10}, "density_g_per_cm3": 4.189, "youngs_modulus_gpa": 94.039, "mean_coordination": 6.139, "mean_bond_length_angstrom": 2.194, "formation_energy_ev_per_atom": -3.375, "static_dielectric_constant": 16.257, "refractive_index": 1.968, "tauc_gap_ev": 4.44, "bulk_modulus_gpa": 66.688, "shear_modulus_gpa": 37.17, "electronic_dielectric_constant": 3.741, "hse06_gap_between_levels_at_gamma_ev": 4.566, "failures": [], "structure_from_the_learned_potential": {"cubic_cell_side_angstrom": 11.012, "positions_angstrom": {"O": [[2.245, 6.88, 5.471], [6.288, 7.512, 2.019], [3.52, 1.46, 4.261], [4.693, 10.655, 1.81], [9.823, 3.765, 3.972], [7.199, 6.255, 10.983], [4.257, 9.34, 10.01], [9.372, 10.492, 6.327], [5.364, 6.205, 5.064], [9.358, 2.464, 2.066], [8.62, 3.424, 10.318], [9.664, 7.285, 7.322], [4.828, 8.6, 3.992], [0.16, 7.267, 9.418], [4.493, 5.443, 7.424], [2.528, 7.016, 2.995], [0.909, 4.878, 2.175], [4.596, 6.169, 9.953], [0.108, 7.1, 3.52], [9.232, 8.657, 2.227], [6.489, 4.456, 8.863], [8.797, 6.053, 2.706], [3.062, 3.338, 6.4], [0.287, 9.952, 8.361], [4.383, 2.65, 1.875], [2.854, 0.637, 0.199], [0.968, 2.221, 1.203], [0.564, 2.925, 6.983], [6.875, 9.475, 0.183], [3.928, 3.712, 9.338], [6.728, 1.437, 1.823], [7.428, 8.842, 6.57], [5.452, 9.966, 7.73], [9.058, 4.52, 6.869], [10.929, 9.81, 4.026], [0.334, 0.178, 10.631], [0.452, 1.476, 3.785], [2.293, 8.211, 7.806], [2.355, 9.829, 2.771], [1.36, 2.304, 9.587], [0.924, 0.447, 6.188], [8.926, 0.582, 3.665], [5.013, 0.816, 9.55], [4.013, 7.744, 1.04], [8.796, 7.697, 4.637], [9.452, 2.023, 5.529], [6.438, 2.556, 10.689], [2.828, 9.708, 5.452], [1.548, 5.328, 8.487], [8.586, 0.505, 0.029], [0.308, 5.476, 5.674], [7.845, 10.232, 8.822], [7.709, 2.099, 8.232], [1.313, 3.678, 4.25], [5.513, 3.436, 5.321], [0.379, 8.596, 6.089], [3.022, 10.847, 8.067], [7.445, 2.79, 4.009], [1.386, 8.743, 0.276], [6.59, 7.84, 8.864], [6.006, 5.024, 2.616], [3.438, 4.952, 4.016], [5.83, 0.415, 4.261], [9.441, 9.113, 10.544]], "Si": [[4.893, 4.946, 8.929], [6.881, 9.173, 8.026], [4.379, 10.544, 8.886], [9.561, 7.444, 3.19], [1.399, 1.353, 10.9], [8.148, 10.057, 10.424], [7.276, 3.091, 9.376], [8.968, 2.275, 3.835]], "Sr": [[10.562, 10.739, 1.851], [7.592, 5.177, 4.92], [10.219, 1.212, 8.364], [7.113, 9.836, 2.738], [4.41, 7.873, 6.545], [8.695, 5.98, 9.077], [2.02, 6.308, 0.024], [7.255, 0.947, 6.228]], "Ti": [[7.233, 6.005, 1.75], [8.079, 2.116, 0.743], [0.145, 8.989, 9.913], [0.31, 3.25, 2.63], [10.35, 3.861, 5.919], [9.346, 8.58, 6.151], [4.312, 4.668, 5.653], [1.723, 9.84, 7.175], [1.556, 5.58, 4.034], [10.414, 0.233, 4.983]], "Zr": [[4.924, 1.349, 0.543], [0.802, 6.849, 7.229], [3.123, 9.563, 0.865], [2.204, 3.544, 8.244], [4.571, 6.715, 3.213], [1.521, 8.51, 4.23], [4.029, 10.467, 3.894], [1.888, 2.008, 5.245], [5.49, 2.338, 3.514], [5.692, 7.719, 10.815]]}}, "structure_relaxed_by_dft": {"cubic_cell_side_angstrom": 10.981, "positions_angstrom": {"O": [[2.242, 6.856, 5.465], [6.299, 7.427, 2.032], [3.502, 1.495, 4.218], [4.681, 10.63, 1.799], [9.812, 3.771, 3.986], [7.156, 6.176, 10.947], [4.239, 9.293, 9.98], [9.322, 10.462, 6.323], [5.365, 6.203, 5.039], [9.331, 2.483, 2.067], [8.622, 3.426, 10.288], [9.646, 7.272, 7.292], [4.819, 8.597, 3.962], [0.164, 7.234, 9.384], [4.484, 5.455, 7.405], [2.521, 7.008, 2.991], [0.903, 4.862, 2.15], [4.57, 6.137, 9.949], [0.109, 7.073, 3.498], [9.2, 8.634, 2.213], [6.489, 4.472, 8.823], [8.781, 6.007, 2.653], [3.058, 3.324, 6.384], [0.276, 9.908, 8.332], [4.33, 2.675, 1.817], [2.851, 0.618, 0.17], [0.954, 2.164, 1.214], [0.568, 2.912, 6.969], [6.847, 9.438, 0.199], [3.948, 3.673, 9.297], [6.696, 1.468, 1.809], [7.406, 8.798, 6.526], [5.43, 9.917, 7.693], [9.039, 4.526, 6.909], [10.853, 9.763, 4.045], [0.331, 0.128, 10.6], [0.417, 1.478, 3.782], [2.301, 8.198, 7.792], [2.321, 9.822, 2.758], [1.327, 2.288, 9.57], [0.901, 0.448, 6.172], [8.877, 0.593, 3.661], [5.046, 0.797, 9.517], [4.014, 7.714, 1.059], [8.77, 7.617, 4.619], [9.41, 2.027, 5.535], [6.431, 2.587, 10.659], [2.819, 9.703, 5.432], [1.585, 5.315, 8.466], [8.565, 0.496, 0.034], [0.311, 5.449, 5.651], [7.81, 10.211, 8.793], [7.699, 2.1, 8.206], [1.346, 3.667, 4.206], [5.493, 3.437, 5.327], [0.395, 8.57, 6.074], [3.008, 10.839, 8.06], [7.422, 2.824, 3.996], [1.384, 8.684, 0.284], [6.597, 7.81, 8.851], [5.964, 4.924, 2.627], [3.44, 4.945, 4.002], [5.801, 0.473, 4.222], [9.393, 9.046, 10.486]], "Si": [[4.887, 4.938, 8.905], [6.869, 9.136, 7.987], [4.374, 10.503, 8.862], [9.526, 7.401, 3.159], [1.387, 1.318, 10.866], [8.115, 10.022, 10.397], [7.273, 3.111, 9.341], [8.937, 2.289, 3.833]], "Sr": [[10.527, 10.709, 1.867], [7.574, 5.182, 4.948], [10.158, 1.188, 8.339], [7.077, 9.809, 2.74], [4.407, 7.861, 6.508], [8.715, 6.004, 9.093], [2.034, 6.258, 0.023], [7.18, 0.981, 6.206]], "Ti": [[7.198, 5.897, 1.74], [8.054, 2.123, 0.737], [0.147, 8.964, 9.895], [0.308, 3.232, 2.618], [10.31, 3.848, 5.942], [9.335, 8.556, 6.108], [4.298, 4.678, 5.643], [1.723, 9.819, 7.157], [1.545, 5.571, 4.011], [10.359, 0.24, 4.982]], "Zr": [[4.911, 1.356, 0.521], [0.809, 6.825, 7.225], [3.111, 9.527, 0.864], [2.207, 3.513, 8.234], [4.566, 6.699, 3.188], [1.518, 8.492, 4.211], [4.024, 10.474, 3.869], [1.886, 2.009, 5.231], [5.454, 2.425, 3.467], [5.689, 7.675, 10.796]]}}, "run_times": ["melt and quench on the learned potential PET-MAD-S 1.6 (with VASP's single points, to correct its pressure), 6 runs (97 to 100 atoms): 6,992 to 9,070 s each on 4 vCPUs (AMD EPYC).", "r²SCAN+rVV10 relaxation in VASP, 6 runs (97 to 100 atoms): 316 to 1,124 s each on 16 vCPUs (AMD EPYC, Intel Xeon).", "r²SCAN response to a field in VASP, 4 runs (97 to 100 atoms): 1,753 to 2,219 s each on 16 vCPUs (AMD EPYC).", "r²SCAN+rVV10 force constants in VASP, 4 runs (97 to 100 atoms): 574 to 1,383 s each on 16 vCPUs (AMD EPYC, Intel Xeon).", "r²SCAN+rVV10 elastic constants in VASP, 4 runs (97 to 100 atoms): 832 to 1,100 s each on 16 vCPUs (AMD EPYC, Intel Xeon).", "HSE06 levels in VASP, 4 runs (97 to 100 atoms): 174 to 299 s each on 16 vCPUs (AMD EPYC, Intel Xeon).", "r²SCAN optical spectrum in VASP, 4 runs (97 to 100 atoms): 745 to 1,118 s each on 16 vCPUs (AMD EPYC).", "r²SCAN+rVV10 elastic constants in VASP, with no result, 2 runs: 895 to 1,016 s each on 16 vCPUs (Intel Xeon)."]}